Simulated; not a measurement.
{"material": "amorphous SiO₂/largely crystalline HfO₂ with an oxide layer of 75% V and 25% Y", "family": "dipole layers between amorphous silica and largely crystalline hafnia", "design": {"dopant": "V", "codopant": "Y", "share": 25}, "added_cations_1e14_per_cm2": {"V": 5.44, "Y": 1.81}, "method": "Learned potentials made this structure. NEP89 quenched the two films, and PET-MAD relaxed them, and then, with every mass set to 25 u, melted the middle of the stack at 5000 K, held it at 3200 K for 4.5 ps, cooled it to 1400 K in 9 ps and then to 100 K, and relaxed it. r²SCAN at 500 eV (PAW, Γ point, dipole correction) then relaxed it for up to 12 steps, towards 0.12 eV/Å. Atoms tagged 0 stayed where the potentials put them, and those tagged 2 moved as one body. The undoped stacks' and crystalline oxides' values were calculated beforehand in the DFT code, with the same PAW files. A threshold shift is the vacuum step of a blank, which is the same stack with a layer of HfO₂, less this stack's.", "check_against_measurements": "This method missed its check: for six elements, differences between mean shifts were 0.32 V off, where 0.25 was allowed and predicting no change gives 0.44. That supports a large change's direction, and not its size. The other quantities are unchecked. No measured shift was compared for V. Measured with Y alone, in other stacks: −0.14 V for 0.1 nm of its oxide, and −0.22 V for 0.7 nm (Zheng et al., IEEE Transactions on Electron Devices, 2022).", "limits": "There is no silicon channel, gate metal or fixed charge, and the layer was put at the interface by hand. The potentials have no explicit long-range electrostatics. PET-MAD's energies favour large dipoles more than r²SCAN's do, so it probably exaggerates differences between layers. The slab's free faces can set its gap. The melt's height is fixed by an assumed volume for each oxide, which the added thickness mostly repeats.", "note": "This is one small glass. Its step scatters from glass to glass by 0.6 to 1.2 V, depending on the layer, so only the mean of many is a prediction. A state's shares are as the DFT code divides it among the atoms, and another division would give other shares.", "zero_of_the_shifts": "The blank only adds HfO₂ to HfO₂, which should shift nothing, yet its vacuum step lies 0.26 ± 0.05 V from that of the stack with no layer, for an unknown cause. So the zero of these shifts is unsure by about that much, and those from the blank were mostly more negative than the measured ones.", "threshold_shift_of_all_cells_V": {"mean": -0.318, "standard_error": 0.074, "cells": 126, "mean_from_the_stack_with_no_layer": -0.05}, "r2SCAN": {"vacuum_step_hafnia_less_silica_eV": -1.997, "slab_gap_eV": 2.414, "highest_filled_state_shares": {"O": 0.95, "Si": 0.01, "Hf": 0.01, "Y": 0.0, "V": 0.03}, "lowest_empty_state_shares": {"O": 0.25, "Si": 0.0, "Hf": 0.02, "Y": 0.02, "V": 0.72}, "threshold_shift_V": 1.046, "largest_force_left_eV_per_angstrom": 0.097, "dopants": {"V": {"effective_coordination_number": 3.83, "oxygen_bond_angstrom": 1.722, "share_of_its_oxygens_on_Si": 0.09, "share_of_its_oxygens_on_Hf": 0.61}, "Y": {"effective_coordination_number": 5.62, "oxygen_bond_angstrom": 2.292, "share_of_its_oxygens_on_Si": 0.2, "share_of_its_oxygens_on_Hf": 0.6}}, "Si_O_Si_bridges": 46, "oxygens_on_one_Si": 4, "O_O_bonds": 0}, "structure_from_the_learned_potentials": {"cell_angstrom": [10.5, 10.5, 30.0], "elements": "O O O O Si O O Si O O O Si O O Si O O Si O O O O O O O O O O Si O Si O Si O O Si O Si O O O O Si O Si O O Si O O Si Si Si O O Si O O O O O Si Si O Si Si O Si Si Si O O O O O O O O O O Hf Hf Hf Hf Hf O Hf O O Hf Hf O O O O O O O O Hf O O O Hf Hf O Hf O O Hf Hf O Hf O O Hf O O O O O O Hf O O Hf Hf Hf O O Hf Hf Hf O Hf O O O O O O O O O O Y O O O O O O O O V V V O O O O O Y V O V O O O V", "tags": "01000010101100001000110010110110011101110110101010101000111111100011011021212121222121112212122222112212122111122221211112211211211122221111122111111111111111111111111111", "positions_angstrom": [[1.927, 1.31, 7.783], [7.748, 8.464, 12.196], [3.949, 4.829, 6.012], [0.362, 1.265, 5.662], [1.901, 1.433, 6.15], [4.692, 8.739, 5.528], [6.258, 6.395, 12.283], [2.369, 4.428, 6.142], [0.781, 1.474, 12.52], [0.579, 6.617, 7.586], [0.697, 6.15, 12.297], [5.268, 5.239, 11.688], [9.398, 4.539, 7.363], [5.057, 4.369, 8.213], [8.849, 8.543, 6.208], [2.846, 0.21, 5.636], [0.764, 9.405, 12.183], [0.757, 1.27, 8.9], [10.086, 7.746, 5.486], [2.122, 8.178, 6.007], [9.018, 0.196, 12.55], [8.735, 5.881, 11.617], [7.41, 8.107, 5.575], [7.438, 3.297, 8.588], [5.515, 2.391, 10.008], [5.612, 6.641, 6.822], [4.798, 8.004, 9.79], [2.298, 8.119, 10.509], [5.364, 5.053, 6.782], [10.316, 3.785, 11.826], [3.804, 2.729, 12.799], [6.166, 9.104, 7.646], [8.04, 3.655, 7.111], [2.464, 3.302, 12.046], [0.06, 5.227, 9.699], [8.767, 8.371, 9.379], [9.86, 1.13, 8.095], [0.069, 0.128, 13.007], [4.247, 1.384, 11.955], [0.928, 2.43, 9.984], [2.357, 2.89, 5.588], [8.333, 9.824, 10.013], [7.572, 6.984, 11.515], [6.804, 4.389, 6.301], [1.017, 2.744, 11.588], [1.598, 4.3, 7.598], [4.087, 8.247, 12.473], [5.981, 8.136, 6.338], [6.642, 0.45, 11.65], [1.528, 5.65, 5.387], [5.364, 1.037, 10.851], [9.491, 1.085, 6.508], [6.054, 3.696, 9.303], [8.904, 10.156, 6.056], [3.611, 9.394, 7.834], [0.962, 7.053, 6.069], [4.879, 3.977, 12.618], [10.22, 8.091, 10.074], [7.635, 7.322, 9.902], [0.99, 10.36, 9.715], [6.219, 4.784, 10.459], [7.929, 9.978, 11.606], [3.75, 7.61, 10.984], [8.875, 8.168, 7.782], [4.966, 9.235, 8.725], [0.256, 5.11, 8.101], [3.91, 6.004, 11.196], [10.203, 5.308, 11.294], [3.306, 9.262, 6.234], [0.952, 9.013, 10.617], [5.004, 0.011, 9.676], [8.444, 2.309, 6.288], [2.581, 6.679, 24.551], [9.612, 2.922, 20.765], [2.577, 1.43, 24.554], [4.946, 6.071, 18.517], [6.079, 9.119, 24.609], [4.337, 3.248, 18.811], [4.326, 1.469, 22.599], [2.88, 8.18, 20.345], [9.58, 5.308, 23.079], [4.329, 2.723, 24.183], [0.83, 7.971, 24.181], [9.604, 4.446, 19.3], [7.828, 7.972, 24.181], [4.348, 0.244, 18.921], [0.952, 7.055, 20.494], [9.521, 0.343, 20.889], [7.828, 1.472, 22.598], [0.829, 2.721, 24.182], [0.829, 1.814, 20.531], [2.58, 9.12, 24.613], [9.607, 8.089, 20.726], [0.831, 4.193, 22.793], [0.825, 1.471, 22.597], [2.58, 3.871, 24.611], [9.578, 6.676, 24.551], [7.826, 6.722, 22.596], [2.588, 2.814, 20.333], [2.463, 9.725, 18.985], [6.077, 6.678, 24.551], [9.579, 3.867, 24.604], [2.364, 8.36, 14.666], [2.582, 0.058, 23.084], [9.615, 9.58, 19.2], [6.079, 1.43, 24.554], [6.079, 5.308, 23.08], [9.914, 9.914, 17.136], [9.547, 5.593, 20.988], [7.846, 7.051, 20.464], [4.339, 1.691, 20.442], [7.829, 9.445, 22.793], [6.079, 0.058, 23.084], [9.58, 9.116, 24.604], [6.08, 3.87, 24.608], [7.879, 1.772, 20.543], [4.327, 6.72, 22.594], [5.902, 8.127, 20.398], [7.912, 8.527, 18.976], [6.432, 3.567, 17.126], [6.023, 5.533, 20.903], [4.329, 4.193, 22.794], [4.329, 7.97, 24.181], [7.792, 0.616, 18.837], [4.584, 7.072, 15.462], [7.83, 2.723, 24.182], [6.24, 9.7, 19.123], [6.21, 4.35, 19.075], [4.329, 9.443, 22.794], [2.607, 5.691, 20.963], [0.662, 8.974, 15.842], [4.299, 6.762, 20.513], [9.581, 0.058, 23.082], [0.833, 9.444, 22.795], [2.58, 5.308, 23.081], [7.829, 4.194, 22.792], [6.13, 0.336, 20.904], [0.272, 7.264, 16.926], [6.079, 2.848, 20.537], [7.862, 5.635, 19.021], [7.966, 3.098, 18.918], [9.579, 1.426, 24.554], [0.828, 6.719, 22.597], [1.286, 5.517, 15.326], [9.376, 5.331, 14.197], [4.036, 1.007, 15.988], [0.833, 8.539, 19.054], [0.712, 3.084, 18.764], [0.595, 5.828, 18.999], [0.798, 0.561, 18.968], [3.688, 2.269, 14.329], [0.301, 0.095, 14.622], [2.46, 4.931, 17.68], [5.706, 8.554, 17.457], [0.176, 6.201, 14.03], [3.953, 8.314, 14.244], [0.753, 5.67, 17.013], [2.564, 0.343, 20.882], [10.248, 7.818, 14.44], [2.519, 2.329, 17.114], [3.22, 8.017, 17.721], [4.584, 9.749, 14.74], [0.376, 1.411, 16.887], [4.623, 7.313, 17.211], [8.732, 2.044, 16.441], [2.601, 3.432, 18.41], [9.934, 4.663, 17.125], [6.132, 0.97, 16.814], [2.141, 10.245, 16.819], [7.321, 2.1, 17.311]]}, "structure_after_r2SCAN": {"cell_angstrom": [10.5, 10.5, 30.0], "elements": "O O O O Si O O Si O O O Si O O Si O O Si O O O O O O O O O O Si O Si O Si O O Si O Si O O O O Si O Si O O Si O O Si Si Si O O Si O O O O O Si Si O Si Si O Si Si Si O O O O O O O O O O Hf Hf Hf Hf Hf O Hf O O Hf Hf O O O O O O O O Hf O O O Hf Hf O Hf O O Hf Hf O Hf O O Hf O O O O O O Hf O O Hf Hf Hf O O Hf Hf Hf O Hf O O O O O O O O O O Y O O O O O O O O V V V O O O O O Y V O V O O O V", "tags": "01000010101100001000110010110110011101110110101010101000111111100011011021212121222121112212122222112212122111122221211112211211211122221111122111111111111111111111111111", "positions_angstrom": [[1.927, 1.31, 7.783], [7.694, 8.497, 12.156], [3.949, 4.829, 6.012], [0.362, 1.265, 5.662], [1.901, 1.433, 6.15], [4.692, 8.739, 5.528], [6.213, 6.425, 12.245], [2.369, 4.428, 6.142], [0.803, 1.497, 12.385], [0.579, 6.617, 7.586], [0.673, 6.258, 12.163], [5.244, 5.254, 11.654], [9.398, 4.539, 7.363], [5.057, 4.369, 8.213], [8.849, 8.543, 6.208], [2.846, 0.21, 5.636], [0.828, 9.424, 12.118], [0.757, 1.27, 8.9], [10.086, 7.746, 5.486], [2.122, 8.178, 6.007], [9.048, 0.198, 12.454], [8.692, 5.906, 11.586], [7.41, 8.107, 5.575], [7.438, 3.297, 8.588], [5.496, 2.352, 9.942], [5.612, 6.641, 6.822], [4.786, 7.928, 9.686], [2.26, 8.073, 10.381], [5.364, 5.053, 6.782], [10.312, 3.838, 11.836], [3.771, 2.786, 12.751], [6.166, 9.104, 7.646], [8.04, 3.655, 7.111], [2.452, 3.372, 11.975], [0.035, 5.234, 9.686], [8.723, 8.392, 9.361], [9.86, 1.13, 8.095], [0.101, 0.157, 12.884], [4.22, 1.431, 11.933], [0.891, 2.486, 9.928], [2.357, 2.89, 5.588], [8.257, 9.846, 9.965], [7.526, 7.013, 11.482], [6.804, 4.389, 6.301], [1.011, 2.81, 11.519], [1.598, 4.3, 7.598], [4.074, 8.336, 12.283], [5.981, 8.136, 6.338], [6.636, 0.507, 11.667], [1.528, 5.65, 5.387], [5.346, 1.048, 10.853], [9.491, 1.085, 6.508], [6.048, 3.682, 9.289], [8.904, 10.156, 6.056], [3.611, 9.394, 7.834], [0.962, 7.053, 6.069], [4.863, 4.01, 12.605], [10.168, 8.128, 10.071], [7.594, 7.336, 9.872], [0.994, 10.37, 9.699], [6.208, 4.754, 10.461], [7.899, 10.007, 11.563], [3.718, 7.585, 10.858], [8.875, 8.168, 7.782], [4.966, 9.235, 8.725], [0.256, 5.11, 8.101], [3.878, 5.994, 11.148], [10.158, 5.342, 11.257], [3.306, 9.262, 6.234], [0.95, 9.003, 10.556], [4.98, -0.06, 9.759], [8.444, 2.309, 6.288], [2.51, 6.948, 24.201], [9.525, 3.163, 20.452], [2.506, 1.699, 24.204], [4.84, 6.214, 18.19], [6.008, 9.388, 24.26], [4.261, 3.426, 18.481], [4.255, 1.738, 22.25], [2.796, 8.401, 20.015], [9.509, 5.577, 22.73], [4.258, 2.992, 23.834], [0.759, 8.24, 23.832], [9.523, 4.654, 18.982], [7.757, 8.241, 23.831], [4.213, 0.475, 18.575], [0.87, 7.27, 20.151], [9.468, 0.583, 20.58], [7.757, 1.741, 22.249], [0.758, 2.99, 23.832], [0.748, 2.04, 20.188], [2.509, 9.389, 24.263], [9.496, 8.309, 20.365], [0.76, 4.462, 22.444], [0.754, 1.74, 22.248], [2.508, 4.14, 24.261], [9.507, 6.945, 24.202], [7.755, 6.991, 22.247], [2.52, 3.046, 20.023], [2.364, 9.938, 18.694], [6.006, 6.948, 24.202], [9.508, 4.136, 24.255], [2.304, 8.498, 14.447], [2.51, 0.327, 22.735], [9.529, 9.795, 18.884], [6.008, 1.699, 24.204], [6.008, 5.577, 22.731], [9.84, 10.1, 16.845], [9.484, 5.836, 20.638], [7.714, 7.288, 20.082], [4.265, 1.924, 20.091], [7.758, 9.714, 22.444], [6.008, 0.328, 22.734], [9.509, 9.385, 24.255], [6.009, 4.139, 24.258], [7.817, 2.01, 20.215], [4.256, 6.989, 22.245], [5.794, 8.365, 19.984], [7.806, 8.761, 18.595], [6.325, 3.596, 16.794], [5.962, 5.78, 20.558], [4.258, 4.462, 22.444], [4.258, 8.239, 23.832], [7.847, 0.842, 18.53], [4.507, 7.156, 15.163], [7.758, 2.992, 23.832], [6.183, 9.99, 18.667], [6.122, 4.54, 18.703], [4.258, 9.712, 22.445], [2.53, 5.93, 20.62], [0.635, 9.055, 15.694], [4.236, 7.0, 20.169], [9.51, 0.327, 22.732], [0.762, 9.713, 22.445], [2.508, 5.577, 22.732], [7.758, 4.464, 22.443], [6.067, 0.579, 20.507], [-0.105, 7.384, 16.66], [6.021, 3.093, 20.189], [7.773, 5.836, 18.67], [7.912, 3.3, 18.549], [9.508, 1.695, 24.204], [0.757, 6.988, 22.247], [1.338, 5.858, 15.109], [9.37, 5.568, 14.12], [4.014, 1.092, 15.914], [0.747, 8.734, 18.706], [0.642, 3.309, 18.491], [0.527, 6.018, 18.663], [0.709, 0.764, 18.647], [3.612, 2.35, 14.28], [0.329, 0.218, 14.498], [2.366, 5.093, 17.355], [5.41, 8.74, 17.193], [0.147, 6.458, 13.865], [3.897, 8.457, 14.031], [0.615, 5.874, 16.738], [2.48, 0.584, 20.556], [10.186, 8.086, 14.188], [2.408, 2.465, 16.856], [2.942, 8.01, 17.336], [4.525, 9.881, 14.567], [0.308, 1.545, 16.496], [4.425, 7.425, 16.896], [8.636, 2.158, 16.073], [2.506, 3.619, 18.099], [9.888, 4.76, 16.791], [6.13, 0.914, 16.791], [2.108, 10.372, 16.601], [7.303, 2.206, 17.037]]}, "run_times": ["melt and quench of 2 cells with the learned potential PET-MAD, 64 runs (170 atoms): 2,615 to 6,395 s each on 4 vCPUs (AMD EPYC, Intel Xeon).", "r²SCAN relaxation, 128 runs (170 atoms): 99 to 728 s each on 16 vCPUs (AMD EPYC, Intel Xeon).", "HSE06 single point, 4 runs (170 atoms): 606 to 1,028 s each on 16 vCPUs (AMD EPYC, Intel Xeon)."]}